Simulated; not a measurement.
{"formula": "Ba2NiWO6", "space_group": "Fm-3m", "property": "surface energy and band edges", "of": {"face": "(1 0 0)", "terminations": ["NiWO4, with O at 1.93 Å beneath it as cut", "O, with 2 Ba at 0.09 Å beneath it as cut"]}, "method": {"name": "r²SCAN+U (U = 2.4 eV on Ni and 3 eV on W) on a slab", "program": "dft", "known_error": "Magnets with a gap are untested, and on ten faces of other crystals ionisation energies were on average 0.8 eV too low in r²SCAN and 0.4 eV off in HSE06, and up to 1.7 and 1.1 too low. No slab in those tests had a U."}, "notes": ["The slab was started in the crystal's magnetic order, and no other was tried at the face.", "The band edges are the crystal's own, and leave out the face's states in the gap, which either side may hold.", "The moments are sizes, for each element's outermost atoms, however deep those lie. Each is within a sphere whose radius is about 0.4 of its atom's shortest bond, so a change in that bond at the face changes the value by that alone.", "The cut breaks 24.5 Ba–O (2.86 Å), 3.1 Ni–O (2.11 Å) and 3.1 W–O (1.93 Å) bonds per nm², for the two new faces together.", "The slab's two sides differ, so its energy and stress are their means, and any pair of numbers is in the order of the terminations.", "With a U, the d or f electrons at a face may have several states, and no other was sought.", "The slab is bare and stoichiometric. A learned potential (PET-OMat) chose its cut and starting positions, from which r²SCAN+U relaxed it, with its middle held. A reconstruction may have been missed.", "The values leave out spin–orbit coupling.", "The remaining notes are on the crystal's structure and ground state.", "In our tests on oxides of divalent Mn or Ni, the gap in r²SCAN with a U was mostly too narrow, by up to 1.8 eV.", "r²SCAN+U can choose the wrong magnetic order, or give one to a crystal that really has none."], "values": {"mean_surface_energy_J_per_m2": 1.25, "ionisation_energy_eV": [6.94, 4.19], "electron_affinity_eV": [3.29, 0.55], "filled_surface_states_above_valence_top_eV": 1.16, "mean_tensile_surface_stress_averaged_over_directions_N_per_m": 2.0, "outer_atoms_move_out_from_slab_middle_A": [{"O": -0.02, "Ni": -0.07, "W": -0.17}, {"O": 0.02}], "moment_within_spheres_of_topmost_atoms_μB": [{"Ni": 1.72}, {"Ni": 1.69}], "their_moment_within_spheres_in_the_crystal_μB": [{"Ni": 1.73}, {"Ni": 1.73}]}, "structure": {"cell": {"a": 8.087}, "sites": [["Ba", "8c", 0.25, 0.25, 0.25], ["Ni", "4a", 0, 0, 0], ["W", "4b", 0.5, 0.5, 0.5], ["O", "24e", 0.2615, 0, 0]], "relaxed_in": "r²SCAN+U (U = 2.4 eV on Ni and 3 eV on W)", "starting_structure": "a measured one from the Crystallography Open Database", "slab": {"atoms": 100, "thickness_A": 20.2, "surface_cell": {"a": 5.72, "b": 11.44, "gamma": 90.0}}}, "ground_state": {"method": "r²SCAN+U", "program": "dft", "energy_above_hull_meV_per_atom": 0, "magnetic_order": "antiferromagnetic"}, "notes_on_the_results": {"notes": ["A calculation of the band edges in HSE06 failed.", "Another cut of this face gives 1.24 J/m²."]}, "run_times": {"this_property": ["The learned potential PET-OMat, first guess at the structure, which DFT may not use (20 atoms): 12 s on 4 vCPUs (AMD EPYC).", "The learned potential PET-OMat, screening and relaxations of candidate slabs, 4 runs: from 82 s (at most 96 atoms, 1 face) to 4.5 min (at most 200 atoms, 2 faces) on 16 vCPUs, summing to 10 min.", "r²SCAN+U relaxation in a fixed cell, 8 runs (spin-polarised, cell with vacuum): from 69 s (60 atoms, 6 k-points, 5 steps) to 3.4 min (100 atoms, 6 k-points, 5 steps) on 16 vCPUs (AMD EPYC), summing to 18 min.", "r²SCAN+U single point, 14 runs (spin-polarised): from 28 s (40 atoms, 36 k-points) to 2.9 min (100 atoms, 8 k-points, cell with vacuum) on 16 vCPUs, summing to 22 min.", "r²SCAN+U single point, 2 runs (20 atoms, spin-polarised): 49 s (81 k-points) and 56 s (48 k-points) on 4 vCPUs (AMD EPYC).", "r²SCAN+U single point with band energies, 4 runs (spin-polarised, cell with vacuum): from 4.3 min to 5.8 min (both of those: 100 atoms, 8 k-points, bands at 18 k-points) on 16 vCPUs (AMD EPYC), summing to 21 min.", "r²SCAN+U single point with band energies, 2 runs (20 atoms, bands at 1 k-point, spin-polarised): 17 s (25 k-points) and 22 s (32 k-points) on 4 vCPUs (AMD EPYC).", "HSE06 single point with band energies (20 atoms, 25 k-points, bands at 2 k-points, spin-polarised): 43 s on 16 vCPUs (AMD EPYC).", "HSE06 single point, 2 runs (80 atoms, spin-polarised, cell with vacuum): 96 min (6 k-points) and 2.4 h (4 k-points) on 32 vCPUs (AMD EPYC).", "HSE06 single point, unfinished, 2 runs (60 atoms, 6 k-points, spin-polarised, cell with vacuum): 5.0 h each on 16 vCPUs (AMD EPYC).", "Together these used 308 vCPU-hours.", "These runs were for 4 cuts of its faces together."]}}